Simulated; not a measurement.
{"formula": "CrWO3", "space_group": "P2_1/c", "property": "band gap and magnetic moments under pressure", "method": {"name": "r²SCAN+U (U = 1 eV on Cr and 3 eV on W), from cells of slightly less and more volume with the shape and atoms relaxed, at 0 K", "program": "dft", "known_error": "In our tests of r²SCAN on nine mostly stiff crystals without moments, the gap's dE/d ln V was on average 1.0 eV from the measured one and its dE/dP 7 meV per GPa, though a soft crystal's error per GPa can be many times that, and those tests say nothing of a magnet's slopes."}, "notes": ["The slopes leave out spin–orbit coupling, which can change them.", "The remaining notes are on the crystal's structure and ground state.", "The gap in r²SCAN+U may be too narrow, but a U on Mo or W can also open a gap in a crystal that is really a metal.", "The magnetic orders were compared without spin–orbit coupling, which is strong on W, and can change which is lowest.", "r²SCAN+U can choose the wrong magnetic order, or give one to a crystal that really has none."], "caution": "The crystal's structure or ground state is in some doubt; see the notes after the results.", "structure": {"cell": {"a": 5.696, "b": 5.308, "c": 7.491, "beta": 97.8}, "sites": [["Cr", "4e", 0.1031, 0.2483, 0.0734], ["W", "4e", 0.283, 0.7411, 0.2625], ["O", "4e", 0.0685, 0.0749, 0.3329], ["O", "4e", 0.2246, 0.579, 0.5112], ["O", "4e", 0.3951, 0.091, 0.6663]], "relaxed_in": "r²SCAN+U (U = 1 eV on Cr and 3 eV on W)", "starting_structure": "a calculated one from the Open Quantum Materials Database"}, "values": {"gap_slope_with_pressure_meV_per_GPa": 17.9, "gap_slope_with_log_volume_eV": -3.06, "least_direct_gap_slope_with_log_volume_eV": -3.17, "log_moment_slope_with_log_volume": 0.52, "hydrostatic_bulk_modulus_GPa": 171}, "ground_state": {"method": "r²SCAN+U", "program": "dft", "energy_above_hull_meV_per_atom": 266, "band_gap_eV": 0.85, "band_gap_with_spin_orbit_eV": 0.83, "magnetic_order": "antiferromagnetic"}, "notes_on_the_results": {"notes": ["With 2% less and more volume (steps of 0.02 in ln V), and the shape and atoms relaxed, in the same magnetic order, the pressure changes by +3.55 and −3.30 GPa, which is a bulk modulus of 171 GPa. Each 1% of volume changes a by 0.51%, b by 0.14% and c by 0.38%, and the angles too.", "The r²SCAN+U gap changes by +65 meV when squeezed and by −58 meV when stretched, so dE/d ln V is −3.06 eV and dE/dP is 17.9 meV per GPa.", "The least direct gap changes by +65 meV when squeezed and by −62 meV when stretched, so its dE/d ln V is −3.17 eV and its dE/dP is 18.5 meV per GPa.", "The integral of the spin density's size, which is 1.15 μB per atom, changes by −1.06% when squeezed and by +1.01% when stretched, so d ln m/d ln V is 0.52.", "The remaining notes are on the crystal's structure and ground state.", "The crystal's relaxation began in space group R-3c with 10 atoms in the primitive cell, and didn't keep that symmetry.", "The lowest calculated mixture of competing phases rests on the fitted energy of W, with which that metal's compounds are usually off by 0.1 eV for each of its atoms, and seldom by over 0.3. Alloys and other metal-rich compounds of W are left out in r²SCAN+U, and one of them might lower the mixture.", "Against the structure on which the magnetic orders were first compared, the lowest one's relaxation strains the crystal by up to 6.2% and shifts atoms by up to 1.07 Å."]}, "run_times": {"this_property": ["r²SCAN+U relaxation in a fixed cell, 7 runs (40 atoms, 105 k-points, spin-polarised): from 42 s (1 step) to 1.9 min (5 steps) on 16 vCPUs (AMD EPYC), summing to 10 min.", "r²SCAN+U single point with band energies, 3 runs (40 atoms, 105 k-points, bands at 34 k-points, spin-polarised): 45 to 56 s each on 16 vCPUs (AMD EPYC), summing to 2.6 min.", "Together these used 3.4 vCPU-hours."]}}